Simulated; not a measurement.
{"formula": "BaCo2(AsO4)2", "space_group": "P-1", "property": "altermagnetism and spin splitting", "method": {"name": "r²SCAN+U (U = 2.3 eV on Co)", "program": "dft", "known_error": "Its classing of a given order agreed with a second analysis for all 137 antiferromagnets in our tests, so it is as sure as the calculated order and structure."}, "notes": ["The remaining notes are on the crystal's structure and ground state.", "In our tests on oxides, the gap in r²SCAN with a U missed measured ones by 0.5 eV on average, and was about as often too wide as too narrow.", "r²SCAN+U can choose the wrong magnetic order, or give one to a crystal that really has none."], "caution": "The crystal's structure or ground state is in some doubt; see the notes after the results.", "structure": {"cell": {"a": 5.393, "b": 5.602, "c": 6.804, "alpha": 76.73, "beta": 83.56, "gamma": 62.89}, "sites": [["Ba", "1a", 0, 0, 0], ["Co", "2i", 0.3098, 0.236, 0.3372], ["As", "2i", 0.3492, 0.3974, 0.7642], ["O", "2i", 0.0802, 0.7074, 0.6915], ["O", "2i", 0.3277, 0.2762, 0.0112], ["O", "2i", 0.3457, 0.585, 0.2864], ["O", "2i", 0.3542, 0.1538, 0.6453]], "relaxed_in": "r²SCAN+U (U = 2.3 eV on Co)", "starting_structure": "a calculated one from the Open Quantum Materials Database"}, "values": {"is_altermagnet": false, "largest_spin_moment_within_a_sphere_μB": 2.57}, "measured": ["Measured on BaCo2(AsO4)2 (R-3): ordered moment 2.5 μB (single crystal, for Co, 1.8 K, VSM)."], "ground_state": {"method": "r²SCAN+U", "program": "dft", "energy_above_hull_meV_per_atom": 72, "magnetic_order": "antiferromagnetic"}, "notes_on_the_results": {"notes": ["In the calculated order, spins are parallel out to 5.24 Å, and opposed in 1/3 of the Co–Co pairs at 5.40 Å and in all at 5.55 Å. The real crystal's pattern can be another.", "It isn't an altermagnet, since a translation takes one spin's atoms to the other's, which makes the two spins' bands the same at every k-point. None of the orders that were searched is one.", "The remaining notes are on the crystal's structure and ground state.", "The crystal lies 72 meV per atom above another structure of this formula, a measured one (COD 2219457) in space group R-3."]}}